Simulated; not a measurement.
{"formula": "ScRhPtSn", "space_group": "F-43m", "property": "optical response and colour of a metal", "method": {"name": "r²SCAN", "program": "dft", "known_error": "In our tests on 21 metals, its reflectance near 633 nm missed the measured one by 4 percentage points in the median, but by 19 to 28 in copper, TiN and AuAl₂, and in an earlier test by 38 in VN."}, "notes": ["The spectrum is that of independent particles, without local fields or spin–orbit coupling. The free electrons' damping isn't calculated, but taken as 0.1 eV. The transitions between bands are smeared by 0.1 eV, and their lifetimes, which would smooth peaks and dips, are left out.", "A reflectance is a flat surface's at normal incidence, and the colour is that of its mirror reflection in daylight. They and ε are means over polarisations. The film is free-standing and has that mean ε, and the sunlight is AM1.5G. The sphere is far smaller than the wavelength, and a value for a range is a mean over photon energy. The dip is the lowest clear local minimum from 390 to 750 nm, and its place is only rough.", "The lowest plasmon is taken as the first energy at which ε₁ rises through zero with an ε₂ under 2, or under 5 if that zero is sharp. The strongest peak of energy loss can lie far higher. Over 8 eV ε₁ often grazes zero, so the plasmon can be many eV wide, and another zero could have counted. Its energy hasn't been tested against measurement."], "values": {"unscreened_plasma_energy_of_free_electrons_eV": 5.26, "lowest_plasmon_eV": 13.43, "interband_onset_eV": null, "reflectance_percent": {"450 nm": 40, "550 nm": 38, "633 nm": 40, "650 nm": 40}, "permittivity_at_633_nm": {"ε1": 2.6, "ε2": 11}, "dip_in_reflectance": {"wavelength_nm": 570, "reflectance_percent": 37}, "interband_ε2": {"0.5 eV": 25, "0.75 eV": 19, "1 eV": 23, "1.25 eV": 20, "1.5 eV": 13, "2 eV": 10, "3 eV": 13, "5 eV": 14}, "colour_CIELAB": {"L*": 68, "a*": 0, "b*": -2, "C*": 2}, "sunlight_absorbed_by_an_opaque_piece_percent": 47, "daylight_through_a_10_nm_film_percent": 37, "absorption_of_a_small_sphere_in_water_um2_per_um3": {"400 to 700 nm": 15, "700 to 1350 nm": 9.1}, "mean_interband_ε2_from_800_to_2500_nm": 20}, "structure": {"cell": {"a": 6.485}, "sites": [["Sc", "4a", 0, 0, 0], ["Rh", "4c", 0.25, 0.25, 0.25], ["Pt", "4d", 0.75, 0.75, 0.75], ["Sn", "4b", 0.5, 0.5, 0.5]], "relaxed_in": "r²SCAN", "starting_structure": "a calculated one from the Alexandria database"}, "ground_state": {"method": "r²SCAN", "program": "dft", "energy_above_hull_meV_per_atom": 83, "magnetic_order": "none"}, "notes_on_the_results": {"notes": ["The mean ε₁ first rises through zero at 1.72 eV, but with an ε₂ of 9.4 that is too damped to count as a plasmon. The lowest zero that is sharp, or has little loss, is the plasmon at 13.43 eV.", "Up to 8 eV, the mean ε₂ of the transitions between bands has local peaks of 15 at 3.2 eV and 15 at 4.6 eV. It is already over 1 at 0.3 eV, the lowest energy that is looked at, so no onset is given. A clear window, in which it stays under 1 just above the plasmon, is looked for only where the plasmon lies under 5 eV.", "Between 0.5 and 5 eV, a small sphere of it in water absorbs with its most prominent peak at 1.66 eV, where its cross-section for each volume is 19 μm² per μm³ and ε is −2.2 + 9.3i. By 5 eV that cross-section has risen further, to 38. The sphere's plasmon needs ε₁ near −3.5 and a small ε₂."]}, "run_times": {"this_property": ["r²SCAN single point with independent-particle optics (4 atoms, 1,024 k-points, 67 bands, k·p interpolation between the k-points): 36 s on 4 vCPUs (Intel Xeon)."]}}